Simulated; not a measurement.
{"formula": "FeCrSe4", "space_group": "C2/m", "property": "magnetic ground state among collinear orders", "method": {"name": "r²SCAN+rVV10", "program": "dft", "known_error": "On metals of V to Ni other than oxides and halides in our tests, it told rightly whether a magnet has a net moment or is an antiferromagnet in 82 of 96, made strong magnets' net moments 14% too large on average, and gave moments to 13 of 22 that have no magnetic order. Its competing phases and elements may have used any of our builds. Put on one zero, their energies agreed within 0.13 meV per atom in nine of ten, but about one magnetic run in fifty ended in another state."}, "notes": ["The moments are spins alone, and a site's is that within a sphere whose radius is about 0.4 of its atom's shortest bond.", "A label such as Se2 counts that element's sites, in the structure's order.", "Plain r²SCAN's moments in the antiferromagnetic metals that we tested were about right where the measured ones are large, but 1 to 2 μB too high where those are about 2 μB or less. Plain r²SCAN also gives moments, small or large, to many metals that have no magnetic order.", "Without a U, r²SCAN+rVV10 can turn an insulating sulfide or selenide with moments into a metal, as r²SCAN did GaV₄S₈ in our tests, though most such metals had no gap in HSE06 either."], "caution": "Some of these results are doubtful; see the notes after them.", "values": {"magnetic_order": "antiferromagnetic", "kind_of_order_is_decided_in_this_method": true, "net_moment_μB_per_formula_unit": 0.0, "site_moments_μB": {"Fe": [2.53, -2.53], "Cr": [2.67, -2.67], "Se2": [0.12, -0.12], "Se1": [0.07, -0.07], "Se3": [0.05, -0.05]}, "list_of_orders": [{"order": "spins opposed in all of the Fe–Fe pairs at 3.50 Å, all of the Cr–Cr pairs at 3.50 Å, none of the Fe–Fe pairs at 5.62 Å and none at 6.10 Å", "energy_meV_per_magnetic_atom": -18.6}, {"order": "the ground state's order (spins opposed in all of the Fe–Fe pairs at 3.50 Å, none of the Cr–Cr pairs at 3.50 Å, all of the Fe–Fe pairs at 5.62 Å and none at 6.10 Å)", "energy_meV_per_magnetic_atom": -18.0}, {"order": "spins opposed in all of the Fe–Fe pairs at 3.50 Å, all of the Cr–Cr pairs at 3.50 Å, all of the Fe–Fe pairs at 5.62 Å and none at 6.10 Å", "energy_meV_per_magnetic_atom": -17.1}, {"order": "parallel spins", "energy_meV_per_magnetic_atom": 0}, {"order": "Cr opposed to Fe", "energy_meV_per_magnetic_atom": 51}]}, "structure": {"cell": {"a": 11.394, "b": 7.092, "c": 8.145, "beta": 133.09}, "sites": [["Fe", "4i", 0.2367, 0, 0.4822], ["Cr", "4g", 0, 0.246, 0], ["Se", "4i", 0.0494, 0, 0.8339], ["Se", "4i", 0.468, 0, 0.1778], ["Se", "8j", 0.2087, 0.2493, 0.6594]], "relaxed_in": "r²SCAN+rVV10", "starting_structure": "a calculated one from the Alexandria database"}, "ground_state": {"method": "r²SCAN+rVV10", "program": "dft", "energy_above_hull_meV_per_atom": 46}, "notes_on_the_results": {"notes": ["By their coarse meshes of k-points, the list's energies can be several meV off.", "The crystal's relaxation began in space group P2/m with 6 atoms in the primitive cell, and didn't keep that symmetry.", "Spins are opposed in all of the Cr–Fe pairs at 3.36 Å and in none of the Cr–Cr pairs at 3.49 Å.", "This is the lowest state found from 16 collinear starts. The list's distances and energies, per Fe or Cr atom, are from rougher runs with fewer k-points, on the structure relaxed from parallel spins. With the two compared states relaxed and with the full k-points, this state lies 35 meV per Fe or Cr atom below parallel spins. The order that is lowest in the list ends 12.1 meV per Fe or Cr atom above this one. The list leaves out further states, from −16.9 up."]}}